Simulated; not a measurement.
{"film": "amorphous In–Ga oxide (In:Ga = 1:5)", "defect": "one H in an oxygen vacancy", "method": "Plane-wave PAW DFT in VASP 6.6.1, with the potentials In_d, Ga_d_GW, Zn, O and H, at 450 eV, in a periodic amorphous cell of about 72 metal atoms, made self-consistent at the one k-point (¼, ¼, ¼). Each run begins with a rough one in PBEsol, which in a charged cell gives a BRMIX warning, as it starts from neutral atoms. Every run is a single point at a structure that r²SCAN relaxed in our DFT code, in a cell that a learned potential had quenched. A defect's structure is a minimum from a search about one site. It needn't be the lowest there, nor its charge the stable one. The cell has one defect for about 100 O, and a uniform background cancels any charge. Its O are matched to the perfect film's by the least movement, which also names any vacant site, and a distance from the defect is from the nearest of that site and its H. r²SCAN and LAK are meta-GGAs, and HSE06 is a screened hybrid. A shift is a core electron's binding energy, as XPS sees it, less its element's mean in the perfect cell. An initial-state shift has no hole, and is that of the depth of r²SCAN's 1s level, for the metals too. A shift with the hole comes from the cost in total energy of taking an electron from one atom's O 1s, In 3d, Ga 2p or Zn 2p shell and out of the cell, while the valence electrons relax, without spin, and the atoms and the other core electrons are held. That cost less the 1s level's depth is set against its mean over eight O, or two atoms of that metal, drawn at random from the perfect cell, and the difference is added to the initial-state shift. A defect's cell is aligned with the perfect one on the levels of the half of the atoms that lie furthest from the defect. The atoms described are any hydroxyl's O, the nearest metal to any H on metal and, where electrons are trapped, the nearby metal or pair of metals whose spheres gain most s electrons in r²SCAN. Beside an H, those must also match the metals that hold the electrons in our DFT code. If that leaves no O or no metal, the most changed one is added, which is that within 4 Å whose 1s level the defect moves most, up or down. In, Ga and Zn count as bonded to O within 2.65, 2.35 and 2.5 Å, and to H within 2.45, 2.2 and 2.25, and H to O within 1.3.", "film's_making": "The film is modelled by 8 cubic, periodic and stoichiometric cells of 180 atoms, with no surface and no hydrogen of their own. A learned potential cooled each from a melt, at 10 K/ps from 1,900 to 700 K, at no pressure. r²SCAN relaxed the cells to zero pressure, though a cube keeps a shear stress of about 1 GPa, and aged them: it put a vacancy (neutral, and +2) or a proton at each O, or a hydride beside each metal atom, relaxed, undid that and relaxed again, and kept any form that was over 0.04 eV lower with no O–O or metal–metal bond. A wider search can still find lower ones. A sputtered or ALD film isn't made so, and its structure may differ.", "known_errors": "An initial-state shift can have the wrong sign beside a defect: in our first 450 or so defects, r²SCAN's hole added 0.4 to 1.0 eV at a hydroxyl, and took 0.3 to 1.0 eV from a metal with trapped electrons, 0.2 ± 0.1 from a hydride's metal and 0.1 ± 0.2 from an O beside a vacancy. Beside a charged defect that was alone, with no free carriers, the shifts would be roughly 0.2 eV higher for each positive charge and lower for each negative one, which can be 100% of them, and that isn't added. The few drawn atoms leave the zero of the shifts with a hole unsure by about 0.04 eV, or 8% of a shift of 0.5 eV. In five defects' cells, a cutoff of 600 eV or four k-points moved r²SCAN's shifts by at most 0.01 eV, or 2% of their mean size. Between gases, such shifts were within about 5% of those of PySCF with all electrons, though each metal had only two or three gases. No larger cell was tried, and no second code has repeated a film.", "lab_check": "Against hydroxyls' measured O 1s shifts in eight crystalline hydroxides and oxyhydroxides, r²SCAN's were 14% (0.16 eV) off on average, mostly too small, which passes our bar of 25%. LAK's and HSE06's were 12% off. In amorphous InGaZnO₄, ZnGa₂O₄ and ZnAl₂O₄, seven separations of O 1s from a metal's line, less the same in that metal's own oxide, were 92% (0.23 eV) off in r²SCAN, which misses that bar, though the sources themselves scatter by 0.1 to 0.3 eV. The shifts of metal–metal bonds in GaSe and InSe had the right sign and were 33% too small, but are too few for a test. No shift at a vacancy or a hydride was checked.", "series": "XPS shifts: single H atoms in oxygen vacancies in amorphous In–Ga oxide (In:Ga = 1:5)", "cell": {"name": "cell 5, site 147", "atoms_with_no_defect": "In12 Ga60 O108", "side_Å": 12.96, "film's_density_g/cm³": 5.5}, "charge": "−1", "hydrogen_is": "H on metal", "metals_about_the_vacant_site_in_the_perfect_film": "Ga3", "atoms_within_4_Å_of_the_defect_or_described_below,_by_their_numbers_in_this_cell,_xyz_in_Å": "the vacant site: -0.48 -0.67 0.42; H 179: 0.00 0.00 0.00; Ga 36: -0.08 -1.33 1.53; Ga 62: -0.94 1.25 0.12; Ga 43: -1.66 -2.11 -0.06; Ga 15: 1.46 0.20 -1.91; O 100: 0.53 1.77 -1.69; O 130: 0.31 0.16 2.68; O 166: 0.23 -1.16 -2.31; O 78: 1.35 -2.46 0.85; O 86: 0.28 2.45 0.94; O 72: -2.21 1.17 1.46; O 127: -2.51 -1.28 -1.50; O 87: 2.77 -0.40 -0.69; O 92: -1.98 1.81 -1.29; O 97: -0.40 -2.30 3.20; O 85: -0.86 -3.56 -1.00; Ga 35: 1.18 1.92 2.48; Ga 63: -1.53 -0.77 -3.01; O 144: 2.91 1.02 1.66; Ga 60: 0.64 -3.99 -0.07; Ga 29: 1.04 3.37 -0.42; O 93: -2.97 -3.37 0.43; Ga 64: 3.01 -2.22 -0.29; Ga 65: -1.63 1.57 3.20; Ga 28: -0.90 2.44 -2.78", "about_this_form": ["Its H is bonded as at charge +1, and metals nearby trap the two further electrons. Except in Ga-rich films with no In, such forms nearly always lie over their site's form at +1 in HSE06, even with the Fermi level at the conduction edge."], "atoms": [{"line": "O 1s of atom 93", "is": "the most changed O within 4 Å", "neighbours_(and_how_many_O_each_metal_has)": "Ga at 1.88 Å (3 O), Ga at 1.91 Å (5 O), In at 2.03 Å (6 O)", "from_the_defect_Å": 3.67, "in_the_perfect_film": "Ga at 1.88 Å (4 O), Ga at 1.95 Å (5 O), In at 2.07 Å (6 O)", "moved_from_there_Å": 0.33, "initial-state_shift_in_r²SCAN_eV": -0.35, "of_which_the_change_from_the_perfect_film_eV": -0.42, "shift_with_the_hole_eV": {"r²SCAN": -0.5, "LAK": -0.52, "HSE06": -0.5}}, {"line": "Ga 2p of atom 62", "is": "the nearest metal to an H on metal", "neighbours": "O at 1.84, 1.85 and 1.89 Å; H at 1.57 Å; nearest metal Ga at 2.95 Å", "from_the_defect_Å": 1.57, "in_the_perfect_film": "O at 1.85, 1.85, 1.90, 1.90 and 2.23 Å; nearest metal Ga at 3.00 Å", "moved_from_there_Å": 0.14, "initial-state_shift_in_r²SCAN_eV": -0.22, "of_which_the_change_from_the_perfect_film_eV": -0.13, "shift_with_the_hole_eV": {"r²SCAN": -0.45, "LAK": -0.46, "HSE06": -0.48}}, {"line": "Ga 2p of atom 43", "is": "a metal with a share of the trapped electrons", "neighbours": "O at 1.86, 1.88 and 1.91 Å; nearest metal Ga at 2.38 Å", "from_the_defect_Å": 1.92, "in_the_perfect_film": "O at 1.82, 1.85, 1.85 and 1.88 Å; nearest metal Ga at 2.88 Å", "moved_from_there_Å": 0.33, "s_electrons_gained_in_r²SCAN": 0.13, "initial-state_shift_in_r²SCAN_eV": -0.45, "of_which_the_change_from_the_perfect_film_eV": -0.49, "shift_with_the_hole_eV": {"r²SCAN": -0.86, "LAK": -0.91, "HSE06": -0.9}}, {"line": "Ga 2p of atom 36", "is": "a metal with a share of the trapped electrons", "neighbours": "O at 1.92, 1.95 and 1.96 Å; H at 2.03 Å; nearest metal Ga at 2.38 Å", "from_the_defect_Å": 1.36, "in_the_perfect_film": "O at 1.88, 1.91, 1.92, 1.92 and 2.06 Å; nearest metal Ga at 2.86 Å", "moved_from_there_Å": 0.79, "s_electrons_gained_in_r²SCAN": 0.12, "initial-state_shift_in_r²SCAN_eV": 0.15, "of_which_the_change_from_the_perfect_film_eV": 0.02, "shift_with_the_hole_eV": {"r²SCAN": -0.3, "LAK": -0.32, "HSE06": -0.3}}], "other_atoms_within_4_Å": {"columns": "the atom (and its neighbours), its distance from the defect in Å, its initial-state shift in r²SCAN, and the change in that from the perfect film, in eV", "rows": ["Ga 15 (4 O) 2.41 0.39 0.04", "O 100 (Ga3, was Ga4) 2.50 -0.17 -0.24", "O 130 (Ga3) 2.53 0.14 0.28", "O 166 (Ga3) 2.59 0.50 -0.02", "O 78 (Ga3) 2.60 0.05 -0.17", "O 86 (Ga3) 2.64 -0.05 -0.19", "O 72 (Ga3) 2.73 -0.38 0.17", "O 127 (Ga3) 2.86 -0.05 -0.12", "O 87 (Ga3) 2.88 0.18 0.10", "O 92 (InGa2) 2.97 -0.12 0.00", "O 97 (Ga3) 3.23 0.24 0.01", "O 85 (Ga3) 3.25 -0.43 -0.41", "Ga 35 (5 O, was 4 O) 3.36 -0.24 0.01", "Ga 63 (4 O) 3.47 0.15 -0.01", "O 144 (Ga3, was Ga2) 3.50 -0.26 0.14", "Ga 60 (5 O) 3.54 -0.10 -0.07", "Ga 29 (5 O) 3.55 -0.20 -0.20", "Ga 64 (5 O) 3.75 0.31 0.06", "Ga 65 (4 O) 3.76 -0.15 0.10", "Ga 28 (5 O) 3.81 -0.20 -0.17"]}, "initial-state_shifts_in_r²SCAN_of_the_cell's_107_O": {"mean_change_from_the_perfect_film_of_the_13_within_4_Å_eV": -0.07, "greatest_eV": {"here": 0.75, "at_the_same_sites_in_the_perfect_film": 0.7}, "number_over_+0.8_eV": {"here": 0, "at_the_same_sites_in_the_perfect_film": 0}}, "rough_addition_to_the_shifts_beside_the_defect_if_it_were_alone,_with_no_background_or_free_carriers,_as_a_point_charge_in_the_film's_calculated_static_permittivity_eV": -0.22, "mean_seconds_for_one_hole_on_16_vCPUs,_with_the_last_two_starting_from_r²SCAN's_orbitals": {"the start in PBEsol": 262, "r²SCAN": 410, "LAK": 437, "HSE06": 2623}, "run_times": ["r²SCAN ground state, with core levels and field gradients, in VASP, 2 runs (180 atoms): 719 to 736 s each on 16 vCPUs (AMD EPYC).", "single points with a core hole in r²SCAN, then LAK, then HSE06, in VASP, 4 runs (180 atoms): 2,768 to 4,850 s each on 16 vCPUs (AMD EPYC, Intel Xeon).", "LAK ground state, with core levels and field gradients, in VASP (180 atoms): 672 s on 16 vCPUs (Intel Xeon).", "HSE06 ground state, with core levels and field gradients, in VASP (180 atoms): 2,979 s on 16 vCPUs (Intel Xeon)."]}